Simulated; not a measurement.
{"material": "P4₂/mnm IrO₂(100) on I4/m Hf₅Te₄(110)", "family": "joints between two conductors", "design": {"substrate": "Hf5Te4", "film": "IrO2", "fit": 1}, "method": "One abrupt interface between two stoichiometric slabs in vacuum, at 0 K, with the film strained to the substrate. Indices are on the axes of each space group's standard setting. Each crystal was relaxed beforehand in r²SCAN+rVV10 in VASP. The learned potential PET-MAD ranked its faces and endings, and with D3 chose the arrangement, and but for magnetic metals and some other magnets set the film's thinning and inner displacements and each slab's far face, which DFT holds as they are. r²SCAN+rVV10 in our DFT code (PAW, 480 eV, dipole correction) relaxed up to 6 Å on each side of the interface, and the same atoms of each slab alone, for up to three pairs of endings. The values are those of the pair with the highest work of separation less the cost of its two cuts, which is the potential's less what the bare slabs gain in DFT.", "check_against_measurements": {"summary": "The works were compared with published values for 30 pairs. The 6 pairs of solid elements, whose values rest on estimated surface energies, were 0.27 J/m² off (root mean square), but the 24 of a metal on a carbide, nitride or boride, mostly measured as liquid drops and then raised by 28% (the median by which the solid metals' calculated surface energies exceed their liquids' measured surface tensions), were 1.3 J/m² too high on average, and their differences hardly beat predicting none (1.15 against 1.26 J/m²). The work functions of 41 faces, nearly all of elements, were 0.31 eV off, and 0.11 eV too low on average. Works between other compounds, and the distance, are unchecked. About a fifth of the library was added after this comparison: most of its magnets, ordered alloys and semimetals, every crystal of over 24 atoms, and those with Pr, Nd or a noble gas.", "properties": {"work of separation": {"bar": "missed, with an error in a change of 1.18 J/m², against a bar of 0.45 and 1.44 for predicting no change", "least_change_taken_as_resolved": "1.45 J/m²"}, "contact potential": {"bar": "missed, with an error in a change of 0.41 eV, against a bar of 0.30 and 0.82 for predicting no change", "least_change_taken_as_resolved": "0.45 eV"}}}, "warnings": ["Nothing tests how far the two crystals would react in time, or whether this interface could be grown. Other faces, endings or oxygen contents can give very different values."], "caution": "Some of these results are doubtful; see the notes after them.", "substrate": {"formula": "Hf5Te4", "space_group": "I4/m", "lattice_lengths_A": [10.664, 10.664, 3.773], "face": "(110)", "cells_in_the_ending": 1, "outer_planes_before_relaxing": "HfTe, Te at 0.8 Å, Hf at 2.1 Å, Hf at 2.5 Å", "on_the_relaxed_bare_face": "each element's outermost atom lies at a depth of 0.0 Å for Te and 0.4 Å for Hf", "bare_work_function_eV": 3.52}, "film": {"formula": "IrO2", "space_group": "P4_2/mnm", "lattice_lengths_A": [4.47, 4.47, 3.159], "face": "(100)", "cells_in_the_ending": 1, "outer_planes_before_relaxing": "O, Ir at 0.9 Å, O at 1.7 Å, O at 2.2 Å", "on_the_relaxed_bare_face": "each element's outermost atom lies at a depth of 0.0 Å for O and 0.9 Å for Ir", "note": "The lattice lengths are the unstrained crystal's, and the bare levels the strained film's.", "bare_work_function_eV": 6.19}, "fit": "6 cells of IrO₂(100) on 3 of Hf₅Te₄(110), with [001] along [1-13], in 85.4 Å² and 162 atoms; the film is strained by +3.4% and −2.6% in the plane and −0.6% along its normal", "values": {"work_of_separation_J_per_m2": 2.49, "shortest_distance_across_A": 1.95, "contact_potential_eV": 2.67}, "standard_errors": {}, "definitions": {"work_of_separation_J_per_m2": "The energy to part the interface into two relaxed slabs, with the film still strained.", "shortest_distance_across_A": "The shortest distance between an atom of the substrate and one of the film.", "contact_potential_eV": "The film's work function less the substrate's, on the bare faces that join."}, "search": ["the learned potential PET-MAD, with D3's dispersion, relaxed 32 placings, and has a work of separation of 2.28 J/m² for this one", "Hf₅Te₄ ends, before relaxing and in one cell of its face, in HfTe, Te at 0.8 Å, Hf at 2.1 Å, Hf at 2.5 Å", "IrO₂ ends, before relaxing and in one cell of its face, in O, Ir at 0.9 Å, O at 1.7 Å, O at 2.2 Å"], "other_endings": [], "bonding": "shortest distance across 1.95 Å (O–Hf, the film's atom first); contacts within 1.17 times their covalent radii and 0.7 Å of both atoms' shortest: O–Hf 7.0 per nm² at 1.95–2.51 Å, Ir–Hf 4.7 per nm² at 2.55–2.65 Å, Ir–Te 1.2 per nm² at 3.05 Å", "structure": {"cell_A": [[5.66, 7.541, 0.0], [-5.66, 7.541, 0.0], [0.0, 0.0, 40.96]], "symbols": "Te Hf Te Hf Hf Hf Te Hf Te Te Hf Te Hf Hf Hf Te Hf Te Te Hf Te Hf Hf Hf Te Hf Te Te Hf Te Hf Hf Hf Te Hf Te Te Hf Te Hf Hf Hf Te Hf Te Te Hf Te Hf Hf Hf Te Hf Te O Ir O O Ir O O Ir O O Ir O O Ir O O Ir O O Ir O O Ir O O Ir O O Ir O O Ir O O Ir O O Ir O O Ir O O Ir O O Ir O O Ir O O Ir O O Ir O O Ir O O Ir O O Ir O O Ir O O Ir O O Ir O O Ir O O Ir O O Ir O O Ir O O Ir O O Ir O O Ir O O Ir O O Ir O O Ir O O Ir O", "substrate_atoms": 54, "positions_from_the_learned_potential_A": [[-0.0, 13.38, 6.57], [-0.0, 7.97, 6.99], [1.89, 10.1, 7.29], [-3.77, 5.09, 8.67], [-1.89, 7.53, 9.18], [0.0, 9.97, 9.54], [0.0, 12.54, 10.89], [-3.77, 7.1, 11.56], [1.89, 9.3, 11.67], [-3.77, 5.78, 14.14], [1.89, 7.98, 14.25], [-0.04, 10.09, 14.82], [0.01, 12.64, 16.22], [-0.01, 7.52, 16.62], [1.91, 10.11, 16.92], [1.82, 12.64, 18.45], [-0.14, 14.64, 19.63], [0.13, 9.28, 18.88], [1.89, 5.84, 6.57], [-3.78, 7.97, 6.99], [-1.89, 10.1, 7.29], [3.77, 5.09, 8.67], [-0.0, 15.07, 9.18], [-3.77, 9.97, 9.54], [1.89, 5.0, 10.89], [3.77, 7.1, 11.56], [-1.89, 9.3, 11.67], [3.77, 5.78, 14.14], [-1.89, 7.98, 14.25], [1.87, 2.52, 14.89], [1.86, 5.09, 16.24], [-3.78, 7.53, 16.67], [-1.91, 10.0, 17.07], [3.76, 5.1, 18.37], [1.32, 6.91, 20.97], [-3.73, 9.18, 19.21], [-1.89, 5.84, 6.57], [3.77, 7.97, 6.99], [-0.0, 2.56, 7.29], [-0.0, 5.09, 8.67], [1.88, 7.53, 9.18], [3.77, 9.97, 9.54], [-1.89, 5.0, 10.89], [0.0, 7.1, 11.56], [-0.0, 1.76, 11.67], [0.0, 5.78, 14.14], [0.0, 0.44, 14.25], [-1.82, 2.55, 14.85], [-1.86, 5.13, 16.32], [3.79, 7.55, 16.64], [0.02, 2.47, 17.14], [0.09, 5.12, 18.53], [-1.75, 7.07, 19.77], [3.63, 9.26, 19.02], [0.4, 5.63, 34.39], [1.77, 6.59, 33.37], [1.57, 4.79, 32.51], [0.59, 7.3, 32.04], [-1.05, 6.54, 31.15], [2.96, 5.78, 30.28], [0.12, 5.78, 29.78], [1.77, 6.54, 28.91], [1.54, 4.77, 28.06], [0.6, 7.29, 27.54], [-1.06, 6.54, 26.69], [2.94, 5.8, 25.86], [0.1, 5.8, 25.3], [1.81, 6.55, 24.49], [1.52, 4.83, 23.58], [0.73, 7.25, 22.94], [-0.98, 6.49, 22.13], [2.95, 5.87, 21.33], [-1.48, 10.66, 34.39], [-0.12, 11.61, 33.37], [-0.32, 9.81, 32.51], [-1.3, 12.33, 32.04], [2.72, 4.02, 31.15], [1.07, 10.81, 30.28], [-1.77, 10.81, 29.78], [-0.12, 11.56, 28.91], [-0.34, 9.8, 28.06], [-1.29, 12.32, 27.54], [2.72, 4.03, 26.68], [1.05, 10.83, 25.84], [-1.77, 10.85, 25.29], [-0.09, 11.56, 24.42], [-0.33, 9.76, 23.63], [-1.16, 12.27, 22.93], [2.74, 4.07, 22.31], [1.28, 10.81, 21.13], [2.29, 8.14, 34.39], [3.66, 9.1, 33.37], [3.45, 7.3, 32.51], [2.47, 9.81, 32.04], [0.84, 9.05, 31.15], [4.85, 8.3, 30.28], [2.01, 8.3, 29.78], [3.66, 9.05, 28.91], [3.43, 7.29, 28.06], [2.48, 9.8, 27.54], [0.83, 9.06, 26.69], [4.81, 8.31, 25.82], [2.0, 8.33, 25.3], [3.65, 9.05, 24.41], [3.4, 7.3, 23.59], [2.57, 9.8, 22.93], [0.9, 9.17, 22.07], [5.1, 8.29, 21.19], [0.4, 13.17, 34.39], [-3.89, 6.59, 33.37], [1.57, 12.33, 32.51], [-5.07, 7.3, 32.04], [4.61, 6.54, 31.15], [-2.7, 5.78, 30.28], [0.12, 13.32, 29.78], [-3.89, 6.54, 28.91], [1.54, 12.31, 28.06], [-5.06, 7.29, 27.54], [4.6, 6.54, 26.68], [-2.74, 5.8, 25.85], [0.1, 13.34, 25.27], [-3.87, 6.55, 24.44], [1.59, 12.32, 23.59], [-4.92, 7.22, 22.94], [4.8, 6.46, 22.03], [-2.62, 5.84, 21.14], [-1.48, 3.12, 34.39], [-0.12, 4.07, 33.37], [-0.32, 2.27, 32.51], [-1.3, 4.78, 32.04], [-2.94, 4.02, 31.15], [1.07, 3.27, 30.28], [-1.77, 3.27, 29.78], [-0.12, 4.02, 28.91], [-0.34, 2.26, 28.06], [-1.29, 4.78, 27.54], [-2.94, 4.03, 26.68], [1.05, 3.29, 25.82], [-1.78, 3.3, 25.27], [-0.11, 4.03, 24.43], [-0.36, 2.26, 23.56], [-1.21, 4.72, 22.95], [-2.96, 4.07, 22.18], [1.21, 3.29, 21.37], [-3.37, 8.14, 34.39], [-2.0, 9.1, 33.37], [-2.21, 7.3, 32.51], [-3.19, 9.81, 32.04], [0.84, 1.51, 31.15], [-0.81, 8.3, 30.28], [-3.65, 8.3, 29.78], [-2.0, 9.05, 28.91], [-2.23, 7.29, 28.06], [-3.18, 9.8, 27.54], [0.82, 1.52, 26.68], [-0.84, 8.31, 25.86], [-3.68, 8.32, 25.29], [-1.98, 9.05, 24.47], [-2.22, 7.28, 23.67], [-3.07, 9.8, 23.06], [0.92, 1.57, 22.27], [-0.94, 8.32, 21.23]], "relaxed_positions_A": [[-0.0, 13.38, 6.57], [-0.0, 7.97, 6.99], [1.89, 10.1, 7.29], [-3.77, 5.09, 8.67], [-1.89, 7.53, 9.18], [0.0, 9.97, 9.54], [0.0, 12.54, 10.89], [-3.77, 7.1, 11.56], [1.89, 9.3, 11.67], [-3.77, 5.78, 14.14], [1.89, 7.98, 14.25], [-0.05, 10.09, 14.85], [-0.02, 12.66, 16.21], [-0.02, 7.49, 16.62], [1.89, 10.1, 16.94], [1.74, 12.62, 18.43], [-0.22, 14.7, 19.78], [0.11, 9.18, 18.88], [1.89, 5.84, 6.57], [-3.78, 7.97, 6.99], [-1.89, 10.1, 7.29], [3.77, 5.09, 8.67], [-0.0, 15.07, 9.18], [-3.77, 9.97, 9.54], [1.89, 5.0, 10.89], [3.77, 7.1, 11.56], [-1.89, 9.3, 11.67], [3.77, 5.78, 14.14], [-1.89, 7.98, 14.25], [1.88, 2.52, 14.85], [1.89, 5.06, 16.22], [-3.77, 7.53, 16.7], [-1.95, 10.02, 17.09], [3.77, 5.12, 18.4], [1.23, 6.68, 20.92], [-3.72, 9.06, 19.28], [-1.89, 5.84, 6.57], [3.77, 7.97, 6.99], [-0.0, 2.56, 7.29], [0.0, 5.09, 8.67], [1.88, 7.53, 9.18], [3.77, 9.97, 9.54], [-1.89, 5.0, 10.89], [0.0, 7.1, 11.56], [0.0, 1.76, 11.67], [0.0, 5.78, 14.14], [0.0, 0.44, 14.25], [-1.82, 2.56, 14.89], [-1.89, 5.13, 16.3], [3.79, 7.55, 16.67], [0.12, 2.46, 17.14], [0.07, 5.09, 18.48], [-1.86, 6.86, 19.81], [3.68, 9.34, 19.02], [0.34, 5.3, 34.33], [1.71, 6.26, 33.31], [1.51, 4.46, 32.45], [0.53, 6.97, 31.98], [-1.11, 6.21, 31.09], [2.9, 5.46, 30.21], [0.06, 5.45, 29.72], [1.71, 6.21, 28.85], [1.48, 4.44, 28.0], [0.54, 6.96, 27.48], [-1.12, 6.21, 26.62], [2.9, 5.47, 25.82], [0.06, 5.49, 25.23], [1.77, 6.24, 24.44], [1.54, 4.46, 23.62], [0.73, 6.99, 22.91], [-0.97, 6.19, 22.12], [2.78, 5.58, 21.35], [-1.54, 10.33, 34.33], [-0.17, 11.28, 33.31], [-0.38, 9.48, 32.45], [-1.36, 12.0, 31.98], [2.66, 3.7, 31.09], [1.01, 10.48, 30.21], [-1.83, 10.48, 29.72], [-0.17, 11.23, 28.85], [-0.4, 9.47, 28.0], [-1.35, 11.99, 27.48], [2.67, 3.7, 26.63], [1.0, 10.5, 25.78], [-1.84, 10.52, 25.23], [-0.17, 11.23, 24.37], [-0.41, 9.42, 23.62], [-1.24, 11.91, 22.85], [2.63, 3.72, 22.23], [1.26, 10.54, 21.18], [2.23, 7.81, 34.33], [3.6, 8.77, 33.31], [3.4, 6.97, 32.45], [2.42, 9.48, 31.98], [0.78, 8.72, 31.09], [4.79, 7.97, 30.21], [1.95, 7.97, 29.72], [3.6, 8.72, 28.85], [3.37, 6.96, 28.0], [2.43, 9.47, 27.48], [0.77, 8.73, 26.63], [4.77, 7.99, 25.79], [1.95, 8.02, 25.25], [3.63, 8.75, 24.39], [3.44, 6.96, 23.63], [2.53, 9.53, 22.96], [0.86, 8.95, 22.14], [4.71, 8.08, 21.37], [0.34, 12.84, 34.33], [-3.95, 6.26, 33.31], [1.51, 12.0, 32.45], [-5.13, 6.97, 31.98], [4.55, 6.21, 31.09], [-2.76, 5.46, 30.21], [0.06, 12.99, 29.72], [-3.95, 6.21, 28.85], [1.48, 11.98, 28.0], [-5.12, 6.96, 27.48], [4.55, 6.21, 26.63], [-2.79, 5.48, 25.78], [0.04, 13.02, 25.2], [-3.95, 6.22, 24.37], [1.5, 11.98, 23.53], [-4.99, 6.89, 22.87], [4.63, 6.17, 22.1], [-2.56, 5.48, 21.08], [-1.54, 2.79, 34.33], [-0.17, 3.74, 33.31], [-0.38, 1.94, 32.45], [-1.36, 4.46, 31.98], [-3.0, 3.7, 31.09], [1.01, 2.94, 30.21], [-1.83, 2.94, 29.72], [-0.17, 3.69, 28.85], [-0.4, 1.93, 28.0], [-1.35, 4.45, 27.48], [-3.0, 3.71, 26.62], [1.01, 2.96, 25.8], [-1.82, 2.99, 25.22], [-0.14, 3.7, 24.4], [-0.31, 1.87, 23.62], [-1.2, 4.4, 22.91], [-2.92, 3.78, 22.16], [1.01, 3.04, 21.4], [-3.43, 7.81, 34.33], [-2.06, 8.77, 33.31], [-2.26, 6.97, 32.45], [-3.24, 9.48, 31.98], [0.78, 1.18, 31.09], [-0.87, 7.97, 30.21], [-3.71, 7.97, 29.72], [-2.06, 8.72, 28.85], [-2.29, 6.96, 28.0], [-3.23, 9.47, 27.48], [0.77, 1.19, 26.63], [-0.9, 7.99, 25.8], [-3.74, 7.99, 25.24], [-2.07, 8.71, 24.41], [-2.29, 6.94, 23.61], [-3.11, 9.41, 22.9], [0.84, 1.22, 22.11], [-0.87, 8.02, 21.21]], "largest_force_eV_per_A": 0.1}, "notes_on_the_results": {"warnings": ["The joined cell has rearranged, moving an atom of Hf in Hf₅Te₄ by 2.0 Å, and another search could end elsewhere.", "The crystals have begun to react or mix, and the values include that. These atoms have lost at least half of their shortest bonds to their own crystal, and are bonded to the other: 1 Hf of Hf₅Te₄ (from Te to O)."]}, "run_times": ["structure search with the learned potential PET-MAD and D3 (162 atoms): 484 s on 16 vCPUs (AMD EPYC).", "r²SCAN+rVV10 relaxation of a slab in our DFT code, 3 runs (54 to 162 atoms): 96 to 1,658 s each on 16 vCPUs (AMD EPYC).", "r²SCAN+rVV10 single point of a slab in our DFT code, 3 runs (54 to 162 atoms): 81 to 459 s each on 16 vCPUs (AMD EPYC, Intel Xeon)."]}